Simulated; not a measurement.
{"formula": "Mn5SnO8", "space_group": "C2", "property": "effective masses", "method": {"name": "r²SCAN+U without spin–orbit coupling or phonons, as the bare bands' conductivity masses, averaged over each edge's carriers at 300 K", "program": "The DFT code and BoltzTraP2 26.3.1"}, "notes": ["A carrier's mass is the harmonic mean over directions.", "The distance to the next band is the least at one k-point, among the states within 0.1 eV of the edge.", "The moments are held in their order, which a real crystal may have lost at 300 K. Another order, even of nearly the same energy, can halve or double a heavy mass.", "These masses can depend strongly on the U, and with the same U two codes differed by a quarter in one of our tests. Real carriers in such a crystal may hop as small polarons, which are left out.", "The remaining notes are on the crystal's structure and ground state.", "In our tests on oxides, the gap in r²SCAN with a U missed measured ones by 0.5 eV on average, and was about as often too wide as too narrow.", "r²SCAN+U can choose the wrong magnetic order, or give one to a crystal that really has none."], "caution": "Some of these results are doubtful; see the notes after them.", "values": {"electron_mass_mₑ": 0.41, "electron_masses_by_direction_mₑ": {"at 16° from the normal to the bc plane": 0.39, "at 16° from c": 0.41, "along b": 0.42}, "electron_density_of_states_mass_mₑ": 0.39, "effective_density_of_conduction_states_at_300_K_per_cm3": 6.1e+18, "distance_to_the_next_conduction_band_of_its_spin_eV": 0.31, "hole_mass_mₑ": 6.5, "hole_masses_by_direction_mₑ": {"at 11° from a": 3.6, "at 11° from the normal to the ab plane": 9.6, "along b": 12}, "hole_density_of_states_mass_mₑ": 5.9, "effective_density_of_valence_states_at_300_K_per_cm3": 3.6e+20, "distance_to_the_next_valence_band_of_its_spin_eV": 0.05}, "structure": {"cell": {"a": 8.49, "b": 8.601, "c": 6.148, "beta": 132.31}, "sites": [["Mn", "2a", 0, 0, 0], ["Mn", "4c", 0.006, 0.3819, 0.7483], ["Mn", "4c", 0.2412, 0.1397, 0.7362], ["Sn", "2b", 0, 0.7748, 0.5], ["O", "4c", 0.0233, 0.1358, 0.7513], ["O", "4c", 0.0235, 0.6337, 0.2652], ["O", "4c", 0.2402, 0.4064, 0.2339], ["O", "4c", 0.2398, 0.3595, 0.7238]], "relaxed_in": "r²SCAN+U (U = 1.7 eV on Mn)", "starting_structure": "a calculated one from the Materials Project"}, "ground_state": {"method": "r²SCAN+U", "program": "dft", "energy_above_hull_meV_per_atom": 81, "magnetic_order": "antiferromagnetic"}, "notes_on_the_results": {"notes": ["The gap of these bands, 0.44 eV, is well under HSE06's, 1.24, but HSE06 can overstate the gaps of such compounds, so either may be the nearer.", "The real crystal may be a metal, without these band edges.", "The magnetic cell is twice as large as the crystal's primitive cell. That folds the bands, so the next band can be the same one, brought from another wavevector.", "The remaining notes are on the crystal's structure and ground state.", "Another structure of this formula, one built by analogy in space group R-3m, lies 45 meV per atom below the crystal."], "on_the_method": {"known_error": "We have no test on magnets or on bands as narrow as its holes', whose masses depend strongly on the functional and the U, and whose real carriers often hop as small polarons."}}, "run_times": {"this_property": ["r²SCAN+U single point with band energies, 6 runs (28 atoms, 256 k-points, spin-polarised): from 64 s (bands at 48 k-points) to 4.5 min (bands at 320 k-points) on 16 vCPUs (AMD EPYC), summing to 16 min.", "BoltzTraP2, band interpolation and Boltzmann transport (28 atoms, 14 bands, 458 irreducible k-points): 21 s on 4 vCPUs (AMD EPYC).", "Together these used 4.2 vCPU-hours."]}}